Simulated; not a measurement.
{"formula": "NaSn2(PO4)3", "space_group": "R-3c", "property": "point defect", "of": {"defect": "interstitial H"}, "method": {"name": "r²SCAN supercell at one k-point, searched from several starting structures in PBEsol, corrected for its size, and set against HSE06's band edges", "program": "VASP 6.6.1, with our DFT code for the band edges and the permittivity, and pydefect 0.10.1 for the correction", "known_error": "Hydrogen's levels were 0.07 eV from measured ones on average in eight semiconductors, though in wide gaps it came out deep where a shallow state is also seen; formation energies were 0.5 eV off for Schottky and Frenkel pairs, nearly all in halides, and a like calculation of neutral oxygen vacancies was 0.8 eV off."}, "notes": ["Charges from +1 to −1 were calculated, in a supercell of 108 atoms whose images lie 8.9 Å apart. There, at one mean-value k-point, away from Γ, VASP relaxed twelve defect structures with PBEsol, and then, with r²SCAN, the best at each charge that the defect held. A relaxation stops, often at its first step in the second functional, once it is predicted to gain under 4 meV more in the first or 8 meV in the second, and that gain is counted. One that runs out of steps may have up to 50 meV left. The size correction (after Kumagai and Oba) uses a static permittivity of 6.2 to 6.7 by axis.", "Only its likeliest places were calculated, so a lower one may have been missed. Only the nearest neighbours are listed, so longer bonds may be left out. HSE06 often makes so wide a gap too narrow, by a few tenths of an eV or, in the widest, by over 2 eV, so levels may lie further from one edge or both than is given, and one just inside the true gap may be missed. The edges' error also passes into the formation energies of charged states, and of those with a shallow or localised carrier.", "The remaining notes are on the crystal's structure and ground state.", "The gap in r²SCAN is typically 20 to 30% too narrow, by our tests."], "caution": "Some of these results are doubtful; see the notes after them.", "structure": {"cell": {"a": 8.673, "c": 22.231}, "sites": [["Na", "6b", 0, 0, 0], ["Sn", "12c", 0, 0, 0.1452], ["P", "18e", 0.2926, 0, 0.25], ["O", "36f", 0.0182, 0.2053, 0.1929], ["O", "36f", 0.0222, 0.1887, 0.9146]], "relaxed_in": "r²SCAN", "starting_structure": "a calculated one from the Materials Project"}, "values": {"host_band_gap_eV": 5.36, "stable_charges": [1, -1], "transition_levels": [{"charges": "+1/-1", "above_valence_band_eV": 3.95, "below_conduction_band_eV": 1.41}], "formation_energy_with_fermi_level_at_valence_band_top_eV": {"+1": -1.73, "0": 2.72, "-1": 6.17}, "formation_energy_with_fermi_level_in_mid_gap_eV": 0.95, "growth_for_these_energies": {"favours_the_defect": "most", "chemical_potentials_from_elements_at_0_K_eV": {"H": -0.71}, "in_equilibrium_with": ["H₂ gas at 1000 K and 1 bar"]}, "capture_of_a_carrier": {"charge_before": -1, "captures": "hole", "zero_phonon_line_eV": 3.46, "relaxation_energy_eV": 2.59, "mean_phonon_energy_meV": null, "huang_rhys_factor": null, "classical_barrier_to_nonradiative_capture_eV": null, "emission_peak_if_radiative_eV": null, "emission_width_at_300_K_eV": null}}, "ground_state": {"method": "r²SCAN", "program": "our DFT code", "energy_above_hull_meV_per_atom": 0, "magnetic_order": "none"}, "notes_on_the_results": {"notes": ["Aligned by the mean electrostatic potential, HSE06's valence-band top lies 0.88 eV below r²SCAN's, and its conduction-band bottom 0.28 eV above r²SCAN's, whose gap is 4.20 eV with the supercell's settings. These values leave out spin–orbit coupling, which hardly changes the ground state's gap. Unless it is said below, a deep level stays put while those edges move, so its depth changes by that edge's shift.", "The level (+1/−1) takes more than one electron at once (negative U), and there the charge 0 lies 0.50 eV higher.", "At a charge of +1, it has 2 O at 1.13 to 1.35 Å. At a charge of −1, it has 1 Sn at 1.68 Å, and 2 O atoms have moved 1.7 to 2.0 Å away from it.", "At a charge of −1 the defect can capture a hole from the valence-band top, which frees 3.46 eV. The atoms then rearrange, by 16.9 amu^½ Å in mass-weighted distance, and give 2.59 eV to phonons, so the emission peaks at 0.86 eV. Of that relaxation, 0.29 eV is the correction for the cell's size, mostly for the ions' polarisation beyond it. The motion and its forces are only those within the cell. An atom moves by 1.5 Å or more, so that distance is too long if a like site lies nearer. By the forces that set off that motion, the phonons' mean energy is 20 meV, and so the Huang–Rhys factor is 132. That makes the band 0.53 eV wide at half its height in the cold, and 0.88 eV at 300 K. The two states' parabolas cross 0.07 eV up, which is the classical barrier to capture without light. Any error in HSE06's gap passes into these energies. This capture is at the level (0/−1), 3.46 eV above the valence-band top and 1.91 eV below the conduction-band bottom. That isn't among the levels above, since the state at a charge of 0 misses being stable by 0.50 eV where it comes nearest. In that state, with one unpaired electron and 48% of the atoms' spin on one Sn, it has 1 O at 1.06 Å. One pair of parabolas doesn't describe so long a move, so the phonons' energy, the Huang–Rhys factor and the barrier can't be trusted. By these energies so much of what the capture frees goes to phonons that it would hardly give light, so its peak and width are only for information. The hole is taken from its band's edge, though by this method it first traps itself in this crystal, by 0.67 eV, which would lower the zero-phonon line by as much. In our tests in GaN, this method's emission peaks were 0.15 to 0.9 eV too low.", "H₂ is taken as no richer than at 1000 K and 1 bar, and all else is at 0 K. Steam and hydrogen's other gaseous compounds are counted only as solids at 0 K, so in a crystal that hydrogen reduces easily the true formation energy is higher. With the Fermi level less than 1.73 eV above the valence-band top its energy is below zero, so it would form until it had pushed the Fermi level back.", "Another form of this crystal is 1 meV per atom lower, so this one may be unstable to a distortion that this supercell can't hold."]}, "run_times": {"this_property": ["Our DFT code, r²SCAN single point (36 atoms, 25 k-points): 17 s on 4 vCPUs (Intel Xeon).", "Our DFT code, HSE06 single point (36 atoms, 16 k-points): 93 s on 16 vCPUs (Intel Xeon).", "Our DFT code, r²SCAN single point with band energies (36 atoms, 50 k-points, bands at 4 k-points): 30 s on 16 vCPUs (Intel Xeon).", "Our DFT code, r²SCAN DFPT Γ-point phonons, permittivity and Born charges with their ground state (36 atoms, 25 k-points, further k-points of its own for the field's response): 47 s on 16 vCPUs (AMD EPYC).", "pydefect, finite-size charge corrections, 14 runs: 2 to 4 s each on 4 vCPUs (AMD EPYC), summing to 34 s.", "Its runs, timed or not, include those on the perfect crystal, and any on an element, but not those behind its hull of competing phases."]}}